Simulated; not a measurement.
{"formula": "YAsS4", "space_group": "P-1", "property": "relaxed structure and formation energy", "method": {"name": "r²SCAN+rVV10", "program": "dft", "known_error": "On layered crystals in our tests, it missed measured formation enthalpies by 0.08 eV per atom and volumes by 1.9% on average. Its competing phases and elements may have used one too. Put on one zero, their energies agreed within 0.13 meV per atom in nine of ten, but about one magnetic run in fifty ended in another state."}, "notes": ["The hull is built from a list of measured and predicted phases of these elements, in the same method. Most of those were relaxed by a learned potential and then loosely by DFT, which in a few left the potential's cell as it was.", "In our tests the cohesive energies of 22 transition metals missed by 0.4 eV per atom on average, and a compound carries its elements' errors in proportion.", "A label such as S1 counts that element's sites, in the structure's order.", "Our list of phases has no other structure of this formula, so none was compared.", "The gap in r²SCAN+rVV10 is typically 20 to 30% too narrow, by our tests."], "values": {"formation_energy_eV_per_atom": -1.023, "energy_above_hull_meV_per_atom": 67, "cohesive_energy_eV_per_atom": 4.31, "band_gap_eV": 1.68, "gap_is_direct": false, "least_direct_gap_eV": 1.76, "density_g_per_cm3": 3.3, "volume_Å3_per_atom": 24.51, "magnetic_order": "none", "dimensions_of_bonding": 2, "is_polar": false, "nearest_neighbours_Å": {"As–S": 2.13, "Y–S": 2.73}, "neighbours": {"Y": "7 S at 2.73 to 2.93 Å", "As": "4 S at 2.13 to 2.20 Å [AsS₄ tetrahedron, angles 99 to 117°]", "S1": "1 As at 2.19 Å and 2 Y at 2.81 and 2.84 Å", "S2": "1 As at 2.18 Å and 2 Y at 2.82 and 2.87 Å", "S3": "1 As at 2.20 Å and 2 Y at 2.82 and 2.93 Å", "S4": "1 As at 2.13 Å and 1 Y at 2.73 Å"}, "lowest_mixture_of_other_formulas": [{"formula": "YS2", "space_group": "P2_1/c", "share_of_atoms": 0.5, "formation_energy_eV_per_atom": -2.037, "structure_is_by_analogy": true}, {"formula": "As2S3", "space_group": "P2_1/c", "share_of_atoms": 0.417, "formation_energy_eV_per_atom": -0.172, "structure_is_from": "the Materials Project"}, {"formula": "S", "share_of_atoms": 0.083}], "energy_above_that_mixture_meV_per_atom": 67}, "structure": {"cell": {"a": 6.577, "b": 6.656, "c": 6.823, "alpha": 85.2, "beta": 87.94, "gamma": 81.31}, "sites": [["Y", "2i", 0.2066, 0.2015, 0.0695], ["As", "2i", 0.3087, 0.7633, 0.7933], ["S", "2i", 0.079, 0.0348, 0.7386], ["S", "2i", 0.115, 0.5279, 0.7682], ["S", "2i", 0.3991, 0.7744, 0.0984], ["S", "2i", 0.4215, 0.2607, 0.3897]], "relaxed_in": "r²SCAN+rVV10", "before_relaxation": {"source": "a calculated one from the Alexandria database", "space_group": "P-1", "cell": {"a": 6.654, "b": 6.769, "c": 7.779, "alpha": 87.67, "beta": 87.57, "gamma": 80.73}, "sites": [["Y", "2i", 0.2038, 0.2027, 0.0596], ["As", "2i", 0.3133, 0.7566, 0.8175], ["S", "2i", 0.0787, 0.0207, 0.767], ["S", "2i", 0.1231, 0.5197, 0.7993], ["S", "2i", 0.3993, 0.7849, 0.086], ["S", "2i", 0.4134, 0.2692, 0.3428]]}}, "notes_on_the_results": {"notes": ["DFT reaches this structure both by itself and after a learned potential has taken the relaxation's first steps. No distortion of lower symmetry was looked for, except any that an order of spins or orbitals brings, so the crystal may be unstable against one.", "Through its 7 S, Y shares edges with 3 Y and 3 As, and a corner with 1 As. Through its 4 S, As shares edges with 3 Y, and a corner with 1 Y.", "The strongest bonds, judged by their lengths, form layers, and the shortest contact between those is S–S at 3.54 Å.", "The formation energy is relative to hcp Y (ferromagnetic in r²SCAN+rVV10, unlike the real metal; the moments lower that metal by about 40 meV per Y atom), grey As and orthorhombic S₈.", "No moments survive from a start with parallel spins.", "The band gap is indirect, from a point near k = (−0.35, 0.03, 0.12) to a point near k = (0.07, 0.03, 0.24). The least direct gap lies at Γ. Here k is in the reciprocal axes of the conventional cell."]}, "run_times": {"relaxation_and_ground_state": ["The learned potential PET-MAD, first guess at the structure, which DFT may not use (12 atoms): 11 s on 4 vCPUs (Intel Xeon).", "r²SCAN+rVV10 single point, 2 runs (12 atoms, 36 k-points, spin-polarised): 7 to 8 s each on 16 vCPUs (AMD EPYC).", "r²SCAN+rVV10 relaxation, 4 runs (12 atoms): from 7 s (3×3×3 k-mesh, 2 steps) to 13 s (36 k-points, 9 steps) on 16 vCPUs (AMD EPYC), summing to 41 s.", "r²SCAN+rVV10 single point with band energies, 3 runs (12 atoms, 36 k-points): from 7 s (bands at 30 k-points) to 12 s (bands at 147 k-points) on 16 vCPUs (AMD EPYC), summing to 27 s.", "Together these used 23 vCPU-minutes."]}}